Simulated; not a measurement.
{"conductor": "NiAl (CsCl type)", "boundary": "Σ5 (210)[001] symmetric tilt boundary", "disorientation_deg": 36.9, "guest": "Si in place of Ni", "series": ["The resistance that guests add to the Σ5 (210)[001] symmetric tilt boundary of NiAl (CsCl type)", "The resistance that Si adds to conductors' grain boundaries"], "method": "Landauer transmission at zero bias between two semi-infinite perfect crystals, from plane-wave PAW DFT in our DFT code, in r²SCAN, PBEsol and LAK (the meta-GGA of Lebeda, Aschebrock and Kümmel), all on one structure. The junction's potential comes from a slab of 78 atoms, with about 15 Å or more of each crystal, k-points that span 38 Å or more, a Gaussian smearing of 0.1 eV and no search for lower electronic states. Each crystal's potential comes from a bulk run of its own. The plane waves fade out smoothly around 480 eV in r²SCAN, 360 eV in PBEsol and 570 eV in LAK. The conductance per area, G, is averaged over the electrons' energies at 300 K, with the atoms at rest, and is summed over 1,220 inequivalent k-points in r²SCAN, which the program refined. With G₁ and G₂ the perfect crystals' ballistic conductances, the specific resistance is 1/G − (1/G₁ + 1/G₂)/2, a formula that takes the arriving electrons' directions to be randomised. 1 fΩ m² is 10⁻¹⁵ Ω m². Those sizes and methods are of the cell with 5.45 guests per nm². The clean boundary has the same cutoffs, in its own repeat.", "structure_found_by": "The clean boundary is flat, ordered and at 0 K. 932 trials on interatomic potentials, ranked by the learned potential PET-MAD, proposed its forms, at the crystal's own composition. r²SCAN relaxed the best in a periodic bicrystal, whose boundaries are about 14 Å apart, and this is the lowest that ended soundly, or the simplest that ties with it. It was then set between two perfect crystals at r²SCAN's lattice, which were held at the offset of that bicrystal's grains, and r²SCAN relaxed the 21 Å between them again, in a slab with about 7 Å or more of each. At 1.36 guests per nm², a learned potential proposed the guest's sites, r²SCAN relaxed 5 of them, and the lowest sound one was taken. Each denser cell starts from that site in a smaller repeat, with no new search, so it needn't be the lowest form at its coverage, and whether it would form wasn't calculated. Every cell was relaxed as a bicrystal with guests at one of its two boundaries, whose grains could part and slide, and then between perfect crystals as the clean one was. The guests are an ordered array, and not a random one. The dilute guest had no moment over 0.1 μB, so no cell has spin.", "tests": "On 15 ordered grain boundaries in 11 conductors, 25 Å of each crystal in the slab changed the resistance by at most 0.5%. Relaxing a region about 10 Å thicker around each of those boundaries changed its resistance by at most 2%. As a second code, SIESTA with TBtrans repeated 200 of our smaller ordered boundaries in PBEsol, on the same structures and by the same formula. Of those, 95 had a guest, and 183 were drawn at random. It gave no result on 2 more. Our DFT code's whole resistance differed from SIESTA's by a median 1.3%, and by at most 20%. In seven null tests, in which the guest was the host's own atom in a shaken supercell, the resistance came within 1.5% of the clean boundary's, and our margin for a real change is twice that. Without the refined run, what the guests add in the main method moved by a median 0.2% of the clean boundary's resistance, and by at most 3%, in 51 cells of 19 cases. A null test at copper's coherent twin was then 3.6% off, so without that run the margin is 7% at a boundary that reflects under a tenth.", "lab_check": "We found no usable measurement of what a known amount of an impurity adds to a boundary's resistance. On elemental metals' clean boundaries this method missed its lab check, as in earlier studies, since real polycrystals resisted up to several times as much.", "the_dilute_site": {"about": "In r²SCAN, PBEsol and RPBE, on r²SCAN's structures, scaled to each method's lattice, at a fixed length and at 0 K. A negative energy favours the boundary over the guest's lowest such site in the bulk. In 20 tests, twice the area moved such an energy by about 0.04 eV on average (3 to 6% of the mean size), and by 0.2 eV at most. The lab check above isn't of these energies.", "sort": "in place of Ni", "distance_from_the_boundary's_plane_A": 0.28, "segregation_energy_eV": {"r²SCAN": -1.37, "PBEsol": -1.29, "RPBE": -1.18}}, "by_coverage": [{"guests_per_nm2": 1.36, "guests'_spacing_along_their_rows_and_between_those_A": [8.6, 8.6], "doubts": ["Some of these results are doubtful; see the notes after them."], "results": {"r²SCAN": {"specific_resistance_fOhm_m2": 0.892, "conductance_per_fOhm_m2": 0.5332, "perfect_crystal's_ballistic_conductance_per_fOhm_m2": 1.02, "percent_of_channels_reflected": 47.6, "program's_estimate_of_the_k_sum's_error_in_the_conductance_percent": 0.7}, "PBEsol": {"specific_resistance_fOhm_m2": 0.852, "conductance_per_fOhm_m2": 0.5464, "perfect_crystal's_ballistic_conductance_per_fOhm_m2": 1.02, "percent_of_channels_reflected": 46.5, "program's_estimate_of_the_k_sum's_error_in_the_conductance_percent": 0.8}, "LAK": {"specific_resistance_fOhm_m2": 0.93, "conductance_per_fOhm_m2": 0.5221, "perfect_crystal's_ballistic_conductance_per_fOhm_m2": 1.01, "percent_of_channels_reflected": 48.5, "program's_estimate_of_the_k_sum's_error_in_the_conductance_percent": 0.7}}, "clean_boundary's_specific_resistance_fOhm_m2": {"r²SCAN": 0.817, "PBEsol": 0.783, "LAK": 0.851}, "added_resistance_fOhm_m2": {"r²SCAN": 0.075, "PBEsol": 0.069, "LAK": 0.078}, "added_as_percent_of_the_clean": {"r²SCAN": 9, "PBEsol": 9, "LAK": 9}, "agreement": "All 3 methods with a value have it raise the resistance, by 9%.", "in_r²SCAN": {"guest's_neighbours_within_1.25_times_its_shortest_bonds_A": {"Ni": [2.27, 2.31, 2.61, 2.67, 2.77], "Al": [2.51, 2.56, 2.58, 2.66, 2.72, 2.84]}, "widening_over_the_clean_boundary_A": 0.04, "grains'_slide_from_the_start_A": 0.02, "largest_change_in_a_distance_under_3.5_A_from_the_start_A": 0.06, "guest's_Bader_charge_e": -0.96}, "notes_on_the_results": {"doubts": ["In r²SCAN and PBEsol and LAK this cell or the clean one lacks the second, refined self-consistent run, so their difference is less sure."]}}, {"guests_per_nm2": 2.73, "guests'_spacing_along_their_rows_and_between_those_A": [5.7, 6.4], "doubts": ["Some of these results are doubtful; see the notes after them."], "results": {"r²SCAN": {"specific_resistance_fOhm_m2": 1.02, "conductance_per_fOhm_m2": 0.4993, "perfect_crystal's_ballistic_conductance_per_fOhm_m2": 1.02, "percent_of_channels_reflected": 50.9, "program's_estimate_of_the_k_sum's_error_in_the_conductance_percent": 0.7}, "PBEsol": {"specific_resistance_fOhm_m2": 0.967, "conductance_per_fOhm_m2": 0.5142, "perfect_crystal's_ballistic_conductance_per_fOhm_m2": 1.02, "percent_of_channels_reflected": 49.7, "program's_estimate_of_the_k_sum's_error_in_the_conductance_percent": 0.7}, "LAK": {"specific_resistance_fOhm_m2": 1.07, "conductance_per_fOhm_m2": 0.4869, "perfect_crystal's_ballistic_conductance_per_fOhm_m2": 1.01, "percent_of_channels_reflected": 51.9, "program's_estimate_of_the_k_sum's_error_in_the_conductance_percent": 0.8}}, "clean_boundary's_specific_resistance_fOhm_m2": {"r²SCAN": 0.817, "PBEsol": 0.783, "LAK": 0.851}, "added_resistance_fOhm_m2": {"r²SCAN": 0.202, "PBEsol": 0.184, "LAK": 0.216}, "added_as_percent_of_the_clean": {"r²SCAN": 25, "PBEsol": 23, "LAK": 25}, "agreement": "All 3 methods with a value have it raise the resistance, by 23% to 25%.", "in_r²SCAN": {"guest's_neighbours_within_1.25_times_its_shortest_bonds_A": {"Ni": [2.27, 2.33, 2.5, 2.61, 2.8], "Al": [2.51, 2.55, 2.6, 2.66, 2.73, 2.87]}, "widening_over_the_clean_boundary_A": 0.07, "grains'_slide_from_the_start_A": 0.03, "largest_change_in_a_distance_under_3.5_A_from_the_start_A": 0.26, "guest's_Bader_charge_e": -0.94}, "notes_on_the_results": {"doubts": ["In r²SCAN and PBEsol and LAK this cell or the clean one lacks the second, refined self-consistent run, so their difference is less sure."]}}, {"guests_per_nm2": 5.45, "guests'_spacing_along_their_rows_and_between_those_A": [2.9, 6.4], "doubts": ["Some of these results are doubtful; see the notes after them."], "results": {"r²SCAN": {"specific_resistance_fOhm_m2": 1.34, "conductance_per_fOhm_m2": 0.4302, "perfect_crystal's_ballistic_conductance_per_fOhm_m2": 1.02, "percent_of_channels_reflected": 57.7, "program's_estimate_of_the_k_sum's_error_in_the_conductance_percent": 0.7}, "PBEsol": {"specific_resistance_fOhm_m2": 1.26, "conductance_per_fOhm_m2": 0.446, "perfect_crystal's_ballistic_conductance_per_fOhm_m2": 1.02, "percent_of_channels_reflected": 56.4, "program's_estimate_of_the_k_sum's_error_in_the_conductance_percent": 0.7}, "LAK": {"specific_resistance_fOhm_m2": 1.4, "conductance_per_fOhm_m2": 0.4187, "perfect_crystal's_ballistic_conductance_per_fOhm_m2": 1.01, "percent_of_channels_reflected": 58.7, "program's_estimate_of_the_k_sum's_error_in_the_conductance_percent": 0.7}}, "clean_boundary's_specific_resistance_fOhm_m2": {"r²SCAN": 0.817, "PBEsol": 0.783, "LAK": 0.851}, "added_resistance_fOhm_m2": {"r²SCAN": 0.524, "PBEsol": 0.481, "LAK": 0.55}, "added_as_percent_of_the_clean": {"r²SCAN": 64, "PBEsol": 61, "LAK": 65}, "agreement": "All 3 methods with a value have it raise the resistance, by 61% to 65%.", "in_r²SCAN": {"guest's_neighbours_within_1.25_times_its_shortest_bonds_A": {"Ni": [2.31, 2.31, 2.42, 2.64], "Al": [2.49, 2.59, 2.59, 2.69, 2.69], "Si": [2.86, 2.86]}, "widening_over_the_clean_boundary_A": 0.1, "grains'_slide_from_the_start_A": 0.34, "largest_change_in_a_distance_under_3.5_A_from_the_start_A": 0.33, "guest's_Bader_charge_e": "left out, as the program doubted its basins"}, "notes_on_the_results": {"doubts": ["In r²SCAN and PBEsol and LAK this cell or the clean one lacks the second, refined self-consistent run, so their difference is less sure."]}}], "the_boundary": {"about": "In r²SCAN, for the clean boundary in the periodic bicrystal. A bond joins unlike atoms within 3.1 Å. An atom is disturbed if its neighbours lie, as a root mean square, over a tenth of the shortest bond from their places in either grain.", "lattice_constants_A": [2.864, 2.864, 2.864], "energy_J_m2": 1.189, "excess_volume_A3_per_A2": 0.34, "repeat's_area_A2": 18.3, "the_boundary's_plane_is": "no mirror or glide plane", "disturbed_atoms_per_nm2": 43.6, "net_bonds_missing_per_nm2": 27.3, "shortest_distances_A": {"bicrystal": {"Al–Al": 2.8, "Al–Ni": 2.37, "Ni–Ni": 2.48}, "bulk": {"Al–Al": 2.86, "Al–Ni": 2.48, "Ni–Ni": 2.86}}}, "structure_at_5.45_guests_per_nm2": {"guest's_place_among_the_atoms_between_counted_from_0": 15, "repeat_in_the_plane_A": [[2.8638, 0.0, 0.0], [0.0, 6.4036, 0.0]], "lower_crystal": {"fills_the_heights_below_A": 4.248, "vectors_A": [[2.8638, 0.0, 0.0], [0.0, 6.4036, 0.0], [0.0, -2.5614, 1.2807]], "atoms_A": [["Ni", -0.724, 4.882, 5.209], ["Al", 0.707, 4.242, 7.13]]}, "atoms_between_A": [["Al", 0.707, 2.962, 4.557], ["Ni", 2.139, 4.884, 5.21], ["Al", 0.707, 0.386, 5.858], ["Ni", 2.139, 2.32, 6.456], ["Al", 0.707, 4.233, 7.128], ["Ni", 2.139, 6.121, 7.811], ["Al", 0.707, 1.681, 8.354], ["Ni", 2.139, 3.587, 9.049], ["Al", 0.707, 5.476, 9.751], ["Ni", 2.139, 1.115, 10.22], ["Al", 0.707, 2.999, 11.035], ["Al", 0.708, 0.418, 12.013], ["Ni", 2.139, 4.814, 12.046], ["Ni", 2.139, 2.131, 12.936], ["Al", 0.708, 3.887, 13.876], ["Si", 2.14, 6.15, 14.067], ["Al", 2.14, 1.87, 15.37], ["Ni", 0.708, 6.186, 15.883], ["Al", 2.14, 4.308, 16.568], ["Ni", 0.708, 2.392, 17.247], ["Al", 2.14, 0.474, 17.863], ["Ni", 0.708, 4.965, 18.447], ["Al", 2.14, 3.055, 19.159], ["Ni", 0.708, 1.132, 19.77], ["Al", 2.14, 5.599, 20.402], ["Ni", 0.708, 3.682, 21.076], ["Al", 2.14, 1.755, 21.702], ["Ni", 0.708, 6.232, 22.326], ["Al", 2.14, 4.317, 22.985], ["Ni", 0.708, 2.389, 23.629], ["Al", 2.14, 0.471, 24.254], ["Ni", 0.708, 4.961, 24.908]], "upper_crystal": {"fills_the_heights_above_A": 25.217, "vectors_A": [[-2.8638, 0.0, 0.0], [0.0, -6.4036, 0.0], [0.0, 2.5614, 1.2807]], "atoms_A": [["Ni", 3.572, 1.12, 19.774], ["Al", 2.14, 1.761, 21.695]]}}, "run_times": ["r²SCAN relaxation between two leads, in our DFT code (54 atoms): 8 s on one H200.", "r²SCAN relaxation of a bicrystal and its third vector, in our DFT code, 2 runs (88 to 176 atoms): 16 to 18 s each on one H100.", "r²SCAN relaxation of a bicrystal and its third vector, in our DFT code, 2 runs (88 to 176 atoms): 36 to 45 s each on 32 vCPUs (AMD EPYC, Intel Xeon).", "r²SCAN relaxation between two leads, in our DFT code, 3 runs (54 to 216 atoms): 13 to 28 s each on one H100.", "r²SCAN transmission in our DFT code, 3 runs (78 to 312 atoms): 72 to 283 s each on one H100.", "PBEsol transmission in our DFT code, 3 runs (78 to 312 atoms): 64 to 213 s each on one H100.", "LAK transmission in our DFT code, 4 runs (78 to 312 atoms): 55 to 353 s each on one H100.", "r²SCAN transmission in our DFT code (78 atoms): 603 s on 32 vCPUs (AMD EPYC 9755).", "PBEsol transmission in our DFT code (78 atoms): 381 s on 32 vCPUs (Intel Xeon).", "r²SCAN relaxation of a bicrystal and its third vector, in our DFT code, 2 runs (44 atoms): 28 to 92 s each on 16 vCPUs (Intel Xeon 6975P-C)."]}